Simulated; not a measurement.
{"formula": "RaLaCuO2(BO3)", "space_group": "P4bm", "property": "orbital make-up of the electronic states", "method": {"name": "r²SCAN+U (U = 3 eV on Cu), with Löwdin's projections of the states", "program": "our DFT code", "known_error": "In our tests on eleven compounds of Cr to Ni, VASP's U, which acts on other orbitals than our DFT code's, gave the d states 1 to 9 points more of the valence edge, in one made the lowest empty state another band's, and moved the d states' centre up by up to 0.4 eV and the anion's p down by up to 0.6 in the five where those were compared, while another choice of orbitals often changes a share by 10 to 60% of itself."}, "notes": ["Our DFT code projects the states on free atoms' orbitals, made orthogonal by Löwdin's method, and our own script averages over energy, so counts and shares are approximate.", "A shell's centre is the mean energy of the middle 80% of its filled states, over all its element's atoms, and its marks are the means around their 10% and 90% points. Its count includes its share of the bonds, so a formally empty shell has one too.", "What a shell has below the lowest energy that is counted, as in the 2s bands of N, O and F, is left out, so its count can be short.", "Energies are from the valence-band top, and states are counted down to −12 eV. A shell may have gaps between its marks, so its centre is a mean and needn't be a level. Weight in a distant band can pull a mark far out, and the centre too.", "The U lowers the filled states of the shell that it acts on and raises the empty ones, so these figures depend on its size.", "The shares of the highest filled and the lowest empty state are means over any states that are degenerate with them. Those within 0.3 eV can differ, since a flatter band nearby can outweigh that state.", "The rest of the states lies in shells that aren't named, such as most elements' outer s, or in no orbital, as between the atoms. Most metals' empty p shells aren't projected on, so their neighbours' counts and shares take in part of that weight.", "The empty d shell of Ra is projected on for the shares, and not for the counts.", "The d shells of Ra and La are wide enough to take in part of the neighbours' states, so their weight in the filled states can be too high.", "The f shell of La is empty in the free atom, so its count is mixed in from other states, and its weight in the filled states depends much on the projection.", "The values leave out spin–orbit coupling.", "The remaining notes are on the crystal's structure and ground state.", "Nearly all the compounds of Ra from which the hull is built are copies of like elements' compounds, so a missing competing phase is likelier than usual.", "In our tests on ten oxides and oxychlorides of divalent Cu, the gap in r²SCAN with a U missed measured ones by 0.4 eV on average, and was from 1.0 too narrow to 0.4 too wide.", "r²SCAN+U can choose the wrong magnetic order, or give one to a crystal that really has none."], "caution": "The crystal's structure or ground state is in some doubt; see the notes after the results.", "values": {"filled_shells": {"La 5d": {"electrons_per_atom": 1.2, "centre_eV": -2.98, "lower_mark_eV": -5.5, "upper_mark_eV": -1.1}, "La 4f": {"electrons_per_atom": 0.2, "centre_eV": -1.88, "lower_mark_eV": -4.6, "upper_mark_eV": -0.7}, "Cu 3d": {"electrons_per_atom": 9.2, "centre_eV": -3.55, "lower_mark_eV": -5.1, "upper_mark_eV": -1.4}, "B 2p": {"electrons_per_atom": 1.0, "centre_eV": -4.36, "lower_mark_eV": -5.9, "upper_mark_eV": -3.3}, "O 2p": {"electrons_per_atom": 5.0, "centre_eV": -2.43, "lower_mark_eV": -5.3, "upper_mark_eV": -0.7}}, "shares_within_0.3_eV_of_the_valence_band_top_percent": {"O 2p": 77, "Cu 3d": 17, "La 5d": 1, "La 4f": 1, "the rest": 4}, "shares_within_0.3_eV_of_the_conduction_band_bottom_percent": {"Cu 3d": 67, "O 2p": 18, "La 4f": 1, "La 5d": 1, "the rest": 13}, "shares_of_the_highest_filled_state_percent": {"O 2p": 78, "Cu 3d": 17, "La 4f": 1, "La 5d": 1, "the rest": 3}, "shares_of_the_lowest_empty_state_percent": {"Cu 3d": 70, "O 2p": 13, "La 4f": 1, "La 5d": 1, "the rest": 15}}, "structure": {"cell": {"a": 5.62, "c": 7.635}, "sites": [["Ra", "2a", 0, 0, 0], ["La", "2a", 0, 0, 0.4983], ["Cu", "2b", 0.5, 0, 0.2737], ["B", "2b", 0.5, 0, 0.7644], ["O", "2b", 0.5, 0, 0.946], ["O", "4c", 0.1524, 0.6524, 0.6774], ["O", "4c", 0.2526, 0.7526, 0.2926]], "relaxed_in": "r²SCAN+U (U = 3 eV on Cu)", "starting_structure": "a guess, made by putting other elements into another crystal's structure, with its cell estimated from like compounds, by learned potentials and a fit to DFT's volumes"}, "ground_state": {"method": "r²SCAN+U", "program": "our DFT code", "energy_above_hull_meV_per_atom": 0, "magnetic_order": "antiferromagnetic"}, "notes_on_the_results": {"notes": ["The remaining notes are on the crystal's structure and ground state.", "The electrons with a U may settle in several states, and this is the lowest that a search found in this cell."]}, "run_times": {"this_property": ["Our DFT code, r²SCAN+U single point with density of states, 2 runs (18 atoms, 100 k-points, 800-point k-mesh for the density of states, spin-polarised): 3.2 to 3.3 min each on 16 vCPUs (Intel Xeon).", "Of these, the runs added for the analysis of the shells (methods run: r²SCAN+U) used 53 vCPU-minutes.", "Of these, the runs added for the analysis of the band edges (methods run: r²SCAN+U) used 51 vCPU-minutes.", "A calculation may also rest on runs that weren't added for it."]}}